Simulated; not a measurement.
{"formula": "KRhH2Cl8", "space_group": "P-1", "property": "refractive index and optical absorption", "method": {"name": "r²SCAN+rVV10 by independent particles, moved to HSE06's gap, without excitons, local fields, phonons or spin–orbit coupling", "program": "dft", "known_error": "We have no test on magnets, and in our tests on 54 other crystals with direct gaps over 1.2 eV, it missed the refractive index measured below the gap by 3% on average."}, "notes": ["The onsets share the error of HSE06's gap. In our one test on a magnet of a 4d or 5d metal HSE06's gap was about 2 eV wider than the measured one, and in 44 magnetic insulators of 3d metals it missed by 0.7 eV on average.", "The remaining notes are on the crystal's structure and ground state.", "Without a U, the gap in r²SCAN+rVV10 of a compound with moments on an open d shell can be several times too narrow.", "r²SCAN+rVV10 can choose the wrong magnetic order, or give one to a crystal that really has none."], "caution": "Some of these results are doubtful; see the notes after them.", "values": {"refractive_index_at_long_wavelengths": 3.14, "electronic_permittivity": 10.0, "refractive_index_at_589_nm": 1.16, "refractive_index_at_589_nm_by_polarisation": {"at 34° from a": 0.56, "at 40° from c": 1.31, "at 51° from b": 1.61}, "birefringence_at_long_wavelengths": 0.986, "birefringence_at_589_nm": 1.054, "abbe_number": null, "onset_of_direct_absorption_at_1_per_μm_eV": 0.77, "onset_above_band_gap_eV": 0.02, "onset_of_direct_absorption_at_10_per_μm_eV": 0.85, "direct_absorption_at_589_nm_per_μm": 11, "efficiency_of_an_ideal_solar_cell_0.5_μm_thick_by_direct_absorption_percent": 24.2}, "structure": {"cell": {"a": 5.84, "b": 7.756, "c": 6.092, "alpha": 73.61, "beta": 81.93, "gamma": 80.58}, "sites": [["K", "1a", 0, 0, 0], ["Rh", "1g", 0, 0.5, 0.5], ["H", "2i", 0.3791, 0.2841, 0.1709], ["Cl", "2i", -0.1012, 0.2319, 0.472], ["Cl", "2i", 0.2011, 0.551, 0.1346], ["Cl", "2i", 0.3292, 0.3462, 0.6596], ["Cl", "2i", 0.4495, 0.1095, 0.2135]], "relaxed_in": "r²SCAN+rVV10", "starting_structure": "a calculated one from the Alexandria database"}, "ground_state": {"method": "r²SCAN+rVV10", "program": "dft", "energy_above_hull_meV_per_atom": 75, "magnetic_order": "antiferromagnetic"}, "notes_on_the_results": {"notes": ["Every transition is moved up by 0.56 eV, which makes the least direct gap 0.76 eV, as in HSE06. That is also its band gap, to within 0.02 eV.", "The transition across r²SCAN+rVV10's least direct gap is forbidden or nearly so: its Kane energy 2|p|²/m is under 0.01 eV. No transition at that point up to 3.0 eV higher has a mean Kane energy of 1 eV. But absorption is strong just above that gap, so the transition across the least direct gap doesn't describe the edge.", "Some polarisation reaches 1 per μm at 0.76 eV, and at 0.85 eV all of them do, a spread of 0.09 eV. The first polarisation lies at 12° from c and the last at 14° from b, 88° apart.", "Up to 8 eV, the mean ε₂, smoothed by 0.1 eV, has peaks of 17 at 1.0 eV, 4.0 at 4.0 eV and 5.0 at 5.8 eV.", "Light of 589 nm lies above the direct gap, so the index there is the real part of a complex one, which we haven't tested and which can change fast with the wavelength. The mean index rises by 0.5411 from 656 to 486 nm, for an Abbe number of 0.3, which doesn't count, since the crystal absorbs at or near those wavelengths.", "The mean indices, the absorption, its onsets and the efficiency are from n and k averaged over the three principal polarisations, whose permittivities are the eigenvalues of the complex tensor. The electronic permittivity is the mean of those eigenvalues in the static limit, and so needn't be the mean index squared. At 589 nm the three polarisations have indices of 0.56, 1.31 and 1.61, and coefficients 4πk/λ of 16, 7.4 and 8.4 per μm. The onsets that are given for single polarisations are for linear ones, which needn't be these. Where the polarisations differ much, a real film or powder can be far from their mean, depending on its grains' size and orientation. Strong transitions at lower photon energies push at least one polarisation's ε₁ near or below zero there. Local fields and those transitions' lifetimes would move and weaken that resonance, so the values at this wavelength are only rough.", "Sunlight (AM1.5G) offers 57.9 mA/cm² above the band gap of 0.75 eV, of which a film 500 nm thick on a mirror, with no reflection at its front, absorbs 56.3. With only the radiative loss of a perfect absorber with that gap, a film's efficiency would be 24.2%. That is as uncertain as the absorption near the edge.", "The shift exceeds the gap that it corrects, so the strength of the absorption near the edge is uncertain. Where that absorption is strong, the index is uncertain too, even at long wavelengths. In a magnet one shift for all transitions is crude, and those within an ion's own shell, which colour many such crystals, are missing.", "The remaining notes are on the crystal's structure and ground state.", "The crystal's relaxation moved far from the starting structure.", "The crystal's strongest bonds, judged by their lengths, formed layers before its relaxation, and now form a three-dimensional network.", "The ground state leaves out spin–orbit coupling, which is strong on Rh, and can change or remove the moments, and with them the order and any gap."]}, "run_times": {"this_property": ["HSE06 single point with band energies, 3 runs (24 atoms, 18 k-points, bands at 7 k-points, spin-polarised): 54 to 55 s each on 32 vCPUs (Intel Xeon), summing to 2.7 min.", "PBEsol+U single point, 6 runs (24 atoms, 8 k-points, spin-polarised): 14 to 20 s each on 4 vCPUs (Intel Xeon), summing to 1.8 min.", "PBEsol+U search for the lowest filling of the orbitals (24 atoms, 8 k-points, spin-polarised, light settings): 42 s on 4 vCPUs (Intel Xeon).", "r²SCAN+rVV10 single point with independent-particle optics (24 atoms, 192 k-points, 192 bands, k·p interpolation between the k-points, spin-polarised): 3.0 min on 16 vCPUs (Intel Xeon).", "r²SCAN+rVV10 single point with independent-particle optics (24 atoms, 192 k-points, 1 k-point for the optics, 40 empty bands, spin-polarised): 4.6 min on 16 vCPUs (Intel Xeon).", "Together these used 3.6 vCPU-hours."]}}